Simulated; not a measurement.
{"formula": "CsMnI3", "space_group": "P6_3/mmc", "property": "surface energy and band edges", "of": {"face": "(1 0 -1 1)", "terminations": ["Cs0.5I (out of CsI), with Mn at 0.40 Å beneath it as cut", "0.5 Cs (out of CsI), with 2 I at 1.64 Å beneath it as cut"]}, "method": {"name": "r²SCAN+U+rVV10 (U = 1.7 eV on Mn) on a slab", "program": "dft"}, "notes": ["The cut shares one plane's atoms unevenly between the two sides, and a face that ends in a whole plane can have very different values.", "The cut breaks 13.7 Cs–I (4.08 to 4.18 Å) and 3.7 Mn–I (2.91 Å) bonds per nm², for the two new faces together.", "The slab's two sides differ, so its energy and stress are their means, and any pair of numbers is in the order of the terminations.", "With a U, the d or f electrons at a face may have several states, and no other was sought.", "The slab is bare and stoichiometric. A learned potential (PET-OMat) chose its cut.", "The values leave out spin–orbit coupling.", "The remaining notes are on the crystal's structure and ground state.", "In our tests on five chlorides and bromides, the gap in r²SCAN with a U was up to 1.5 eV too narrow.", "With spin–orbit coupling a gap in r²SCAN+U+rVV10 is usually too narrow, so it needn't be nearer the real one than the gap without.", "r²SCAN+U+rVV10 can choose the wrong magnetic order, or give one to a crystal that really has none."], "caution": "Some of these results are doubtful; see the notes after them.", "values": {"mean_surface_energy_J_per_m2": null, "ionisation_energy_eV": null, "electron_affinity_eV": null}, "structure": {"cell": {"a": 8.157, "c": 6.883}, "sites": [["Cs", "2c", "1/3", "2/3", 0.25], ["Mn", "2a", 0, 0, 0], ["I", "6h", 0.8341, 0.6682, 0.25]], "relaxed_in": "r²SCAN+U+rVV10 (U = 1.7 eV on Mn)", "starting_structure": "a measured one from the Crystallography Open Database", "slab": {"atoms": 100, "thickness_A": 24.6, "surface_cell": {"a": 10.67, "b": 15.71, "gamma": 73.6}}}, "ground_state": {"method": "r²SCAN+U+rVV10", "program": "dft", "energy_above_hull_meV_per_atom": 0, "magnetic_order": "antiferromagnetic"}, "notes_on_the_results": {"notes": ["As cut, the slab has an electric field inside, from a polar cut or from charge that passes between its sides, and it wasn't relaxed. Another termination of this face needn't have one. Such a field tilts a slab's levels, and makes its energy depend on its thickness. So its figures are unreliable, and none is given as a value.", "The remaining notes are on the crystal's structure and ground state.", "The ground state's band edges weren't searched for again with spin–orbit coupling, so its gap with that may be too wide."], "on_the_method": {"known_error": "None applies, since it gives no value."}}, "run_times": {"this_property": ["The learned potential PET-OMat, first guess at the structure, which DFT may not use (20 atoms): 12 s on 4 vCPUs (AMD EPYC).", "The learned potential PET-OMat, screening and relaxations of candidate slabs, 4 runs: from 1.8 min (at most 96 atoms, 1 face) to 7.2 min (at most 96 atoms, 9 faces) on 16 vCPUs (AMD EPYC), summing to 15 min.", "r²SCAN+U+rVV10 relaxation in a fixed cell, 7 runs (spin-polarised, cell with vacuum): from 32 s (20 atoms, 6 k-points, 4 steps) to 7.4 min (60 atoms, 6 k-points, 11 steps) on 16 vCPUs (AMD EPYC), summing to 20 min.", "r²SCAN+U+rVV10 relaxation in a fixed cell (100 atoms, 4 k-points, spin-polarised, cell with vacuum, 5 steps): 4.3 min on 32 vCPUs (AMD EPYC).", "r²SCAN+U+rVV10 single point, 17 runs (spin-polarised): from 11 s (20 atoms, 18 k-points) to 6.3 min (100 atoms, 4 k-points, cell with vacuum) on 16 vCPUs (AMD EPYC), summing to 29 min.", "r²SCAN+U+rVV10 single point (20 atoms, 4 k-points, spin-polarised, cell with vacuum): 67 s on 4 vCPUs (AMD EPYC).", "r²SCAN+U+rVV10 single point (100 atoms, 24 k-points, spin-polarised, cell with vacuum): 41 min on 32 vCPUs (Intel Xeon).", "r²SCAN+U+rVV10 single point with band energies, 5 runs (spin-polarised): from 10 s (20 atoms, 12 k-points, bands at 1 k-point) to 19 min (100 atoms, 4 k-points, bands at 14 k-points, cell with vacuum) on 16 vCPUs (AMD EPYC), summing to 34 min.", "r²SCAN+U+rVV10 single point with band energies (20 atoms, 8 k-points, bands at 1 k-point, spin-polarised): 19 s on 4 vCPUs (AMD EPYC).", "HSE06 single point with band energies (20 atoms, 8 k-points, bands at 3 k-points, spin-polarised): 60 s on 32 vCPUs (AMD EPYC).", "HSE06 single point, 4 runs (spin-polarised, cell with vacuum): from 62 s (20 atoms, 4 k-points) to 9.4 min (60 atoms, 2 k-points) on 16 vCPUs (AMD EPYC), summing to 16 min.", "Together these used 55 vCPU-hours.", "These runs were for 5 cuts of its faces together."]}}